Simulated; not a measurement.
{"formula": "Zn2SiO4", "space_group": "I-42d", "property": "point defect", "of": {"defect": "interstitial H"}, "method": {"name": "HSE06 supercell at one k-point, with the atoms held where r²SCAN left them after a search in PBEsol, and corrected for its size", "program": "VASP 6.6.1, with our DFT code for the band gap and the permittivities, and pydefect 0.10.1 for the correction", "known_error": "Hydrogen's levels were 0.09 eV from measured ones on average in eight semiconductors, though in wide gaps it came out deep where a shallow state is also seen."}, "notes": ["Charges from +1 to −1 were calculated, in a supercell of 56 atoms whose images lie 9.5 Å apart. There, at one mean-value k-point, away from Γ, VASP relaxed ten defect structures with PBEsol, and then, with r²SCAN, the best at each charge that the defect held. A relaxation stops, often at its first step in the second functional, once it is predicted to gain under 4 meV more in the first or 8 meV in the second, and that gain is counted. One that runs out of steps may have up to 50 meV left. The size correction (after Kumagai and Oba) uses a static permittivity of 8.8 to 9.0 by axis.", "Only its likeliest places were calculated, so a lower one may have been missed. Only the nearest neighbours are listed, so longer bonds may be left out.", "The remaining notes are on the crystal's structure and ground state.", "The measured crystal that matches it was made under high pressure, and may be only metastable at normal pressure.", "A real form can lie above another if it is made at high pressure or temperature. DFT can also misrank two forms, as r²SCAN puts rutile above anatase, and hcp Co above bcc.", "The gap in r²SCAN is typically 20 to 30% too narrow, by our tests."], "caution": "Some of these results are doubtful; see the notes after them.", "structure": {"cell": {"a": 7.013, "c": 6.441}, "sites": [["Zn", "8d", 0.3438, 0.25, 0.125], ["Si", "4a", 0, 0, 0], ["O", "16e", 0.0151, 0.693, 0.3921]], "relaxed_in": "r²SCAN", "starting_structure": "a measured one from the Crystallography Open Database"}, "values": {"host_band_gap_eV": 4.74, "stable_charges": [1, -1], "transition_levels": [{"charges": "+1/-1", "above_valence_band_eV": 4.16, "below_conduction_band_eV": 0.58}]}, "ground_state": {"method": "r²SCAN", "program": "our DFT code", "energy_above_hull_meV_per_atom": 16, "magnetic_order": "none"}, "notes_on_the_results": {"notes": ["VASP then ran HSE06 on three of the defect's structures and on the perfect cell, with the atoms held. Those are the states that were stable in r²SCAN or might become so, and the hybrid hasn't tested any other charge. The valence-band top is the perfect cell's highest level, moved by r²SCAN's step from its k-point to the true top, and the gap of 4.7 eV is HSE06's by our DFT code.", "As the Fermi level rises through the gap, the defect's charge goes from +1 to −1. (+1/−1) lies 4.16 eV above the valence-band top and 0.58 eV below the conduction-band bottom. It takes more than one electron at once (negative U), and there the charge 0 lies 0.52 eV higher by a hydrogen-like estimate.", "Counting from the valence-band top, the study from r²SCAN's energies, in the same gap, has (+1/−1) at 4.05 eV.", "At a charge of +1, it has 1 O at 1.06 Å. At a charge of −1, it has 4 Zn at 1.99 to 2.03 Å and 3 O at 2.43 Å.", "HSE06 often makes so wide a gap too narrow, by a few tenths of an eV or, in the widest, by over 2 eV, so levels may lie further from one edge or both than is given, and one just inside the true gap may be missed.", "The remaining notes are on the crystal's structure and ground state.", "The crystal lies 16 meV per atom above another structure of this formula, a measured one (COD 9007627) in space group R-3."]}, "run_times": {"this_property": ["Our DFT code, r²SCAN single point (14 atoms, 4×4×4 k-mesh): 8 s on 4 vCPUs (AMD EPYC).", "Our DFT code, HSE06 single point with band energies (14 atoms, 32 k-points, bands at 1 k-point): 18 s on 16 vCPUs (AMD EPYC).", "Our DFT code, r²SCAN single point with band energies (14 atoms, 5×5×5 k-mesh, bands at 4 k-points): 11 s on 4 vCPUs (AMD EPYC).", "Our DFT code, r²SCAN DFPT Γ-point phonons, permittivity and Born charges with their ground state (14 atoms, 4×4×4 k-mesh, further k-points of its own for the field's response): 22 s on 16 vCPUs (AMD EPYC).", "pydefect, finite-size charge corrections, 12 runs: 2 to 3 s each on 4 vCPUs (Intel Xeon), summing to 31 s.", "Its runs, timed or not, include those on the perfect crystal, and the semilocal search for the defect's structures."]}}